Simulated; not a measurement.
{"formula": "C6H12Ga4O18P6", "space_group": "P-1", "property": "surface energy and band edges", "of": {"face": "(1 0 -1)", "termination": "half a plane of O, with half a plane of H at 0.39 Å, half a plane of H at 0.54 Å, half a plane of O at 0.98 Å and CO at 1.12 Å beneath it as cut"}, "method": {"name": "r²SCAN+rVV10 on a slab, with HSE06 for the band edges that are marked so", "program": "dft", "known_error": "In our tests on ten faces, ionisation energies were on average 0.4 eV off in HSE06 and 0.8 in r²SCAN, and up to 1.1 and 1.7 too low (MgO), and seven faces' affinities 0.3 and 0.4 eV off on average, and up to 0.9 and 1.2; the surface energy is untested."}, "notes": ["The cut parts groups that share a corner in the crystal, and leaves the bridging O on only one of them. Such a face may bond again in a way that wasn't found, and lie much lower.", "The band edges are the crystal's own, and leave out the face's states in the gap.", "The cut isn't flat, but goes round some atoms.", "The cut breaks 4.0 Ga–O (1.82 to 1.86 Å) bonds per nm², for the two new faces together.", "The slab is bare and stoichiometric. A learned potential (PET-OMat) chose its cut and starting positions, from which r²SCAN+rVV10 relaxed it, with its middle held. A reconstruction may have been missed.", "The remaining notes are on the crystal's structure and ground state.", "The gap in r²SCAN+rVV10 is typically 20 to 30% too narrow, by our tests."], "caution": "Some of these results are doubtful; see the notes after them.", "values": {"surface_energy_J_per_m2": 0.79, "ionisation_energy_eV": 8.96, "electron_affinity_eV": 3.46, "ionisation_energy_hse06_eV": 9.76, "electron_affinity_hse06_eV": 3.04, "gap_at_face_eV": 3.61, "filled_surface_states_above_valence_top_eV": 1.26, "empty_surface_states_below_conduction_bottom_eV": 0.63, "tensile_surface_stress_averaged_over_directions_N_per_m": 1.0, "outer_atoms_move_out_from_slab_middle_A": {"O": 0.01}}, "structure": {"cell": {"a": 5.083, "b": 7.991, "c": 12.293, "alpha": 91.52, "beta": 100.61, "gamma": 90.55}, "sites": [["Ga", "2i", 0.0051, 0.1147, 0.2389], ["Ga", "2i", 0.4569, 0.4408, 0.6901], ["H", "2i", -0.0298, 0.3863, 0.9596], ["H", "2i", 0.0589, 0.8334, 0.042], ["H", "2i", 0.2386, 0.8944, 0.4882], ["H", "2i", 0.4318, 0.1421, 0.9466], ["H", "2i", 0.4148, 0.9839, 0.6131], ["H", "2i", 0.4642, 0.3608, 0.9487], ["C", "2i", 0.0534, 0.2709, 0.9318], ["C", "2i", 0.3535, 0.2578, 0.9775], ["C", "2i", 0.4382, 0.934, 0.5316], ["P", "2i", 0.004, 0.7331, 0.2169], ["P", "2i", 0.3646, 0.2512, 0.4494], ["P", "2i", 0.4416, 0.2592, 0.1256], ["O", "2i", 0.0889, 0.2062, 0.3764], ["O", "2i", 0.1111, 0.0997, 0.7483], ["O", "2i", 0.1454, 0.4156, 0.7475], ["O", "2i", 0.2567, 0.7761, 0.8517], ["O", "2i", 0.2904, 0.1106, 0.1662], ["O", "2i", 0.3029, 0.7296, 0.2642], ["O", "2i", 0.3046, 0.3153, 0.5587], ["O", "2i", 0.3725, 0.4268, 0.1726], ["O", "2i", 0.475, 0.6308, 0.6097]], "relaxed_in": "r²SCAN+rVV10", "starting_structure": "a measured one from the Crystallography Open Database", "slab": {"atoms": 230, "thickness_A": 24.7, "surface_cell": {"a": 7.99, "b": 12.41, "gamma": 91.7}}}, "ground_state": {"method": "r²SCAN+rVV10", "program": "dft", "energy_above_hull_meV_per_atom": 9, "magnetic_order": "none"}, "notes_on_the_results": {"notes": ["Relaxing moves Ga atoms by up to 1.1 Å, so the values are of a face that has rearranged, and may no longer end as it was cut."]}, "run_times": {"this_property": ["The learned potential PET-OMat, first guess at the structure, which DFT may not use (46 atoms): 22 s on 4 vCPUs (Intel Xeon).", "The learned potential PET-OMat, screening and relaxations of candidate slabs, 4 runs: from 4.0 min (at most 128 atoms, 1 face) to 24 min (at most 200 atoms, 11 faces) on 16 vCPUs (AMD EPYC), summing to 46 min.", "r²SCAN+rVV10 relaxation in a fixed cell, 6 runs (cell with vacuum): from 34 s (92 atoms, 8 k-points, 8 steps) to 5.5 min (230 atoms, 6 k-points, 10 steps) on 16 vCPUs, summing to 14 min.", "r²SCAN+rVV10 single point, 12 runs: from 6 s (46 atoms, 30 k-points) to 1.9 min (230 atoms, 6 k-points, cell with vacuum) on 16 vCPUs, summing to 7.4 min.", "r²SCAN+rVV10 single point with band energies, 5 runs: from 4 s (46 atoms, 16 k-points, bands at 1 k-point) to 6.7 min (230 atoms, 6 k-points, bands at 17 k-points, cell with vacuum) on 16 vCPUs, summing to 12 min.", "HSE06 single point with band energies (46 atoms, 16 k-points, bands at 1 k-point): 31 s on 16 vCPUs (Intel Xeon).", "HSE06 single point, 3 runs (cell with vacuum): from 45 s (92 atoms, 3 k-points) to 3.1 min (138 atoms, 2 k-points) on 16 vCPUs, summing to 5.4 min.", "Together these used 23 vCPU-hours.", "These runs were for 3 cuts of its faces together."]}}